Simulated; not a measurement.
{"material": "amorphous SiO₂/largely crystalline HfO₂ with an oxide layer of 50% Mo and 50% Ta", "family": "dipole layers between amorphous silica and largely crystalline hafnia", "design": {"dopant": "Mo", "codopant": "Ta", "share": 50}, "added_cations_1e14_per_cm2": {"Mo": 3.63, "Ta": 3.63}, "method": "Learned potentials made this structure. NEP89 quenched the two films, and PET-MAD relaxed them, and then, with every mass set to 25 u, melted the middle of the stack at 5000 K, held it at 3200 K for 4.5 ps, cooled it to 1400 K in 9 ps and then to 100 K, and relaxed it. r²SCAN at 500 eV (PAW, Γ point, dipole correction) then relaxed it for up to 12 steps, towards 0.12 eV/Å. Atoms tagged 0 stayed where the potentials put them, and those tagged 2 moved as one body. The undoped stacks' and crystalline oxides' values were calculated beforehand in the DFT code, with the same PAW files. A threshold shift is the vacuum step of a blank, which is the same stack with a layer of HfO₂, less this stack's.", "check_against_measurements": "This method missed its check: for six elements, differences between mean shifts were 0.32 V off, where 0.25 was allowed and predicting no change gives 0.44. That supports a large change's direction, and not its size. The other quantities are unchecked. No measured shift was compared for Mo.", "limits": "There is no silicon channel, gate metal or fixed charge, and the layer was put at the interface by hand. The potentials have no explicit long-range electrostatics. PET-MAD's energies favour large dipoles more than r²SCAN's do, so it probably exaggerates differences between layers. The slab's free faces can set its gap. The melt's height is fixed by an assumed volume for each oxide, which the added thickness mostly repeats.", "note": "This is one small glass. Its step scatters from glass to glass by 0.6 to 1.2 V, depending on the layer, so only the mean of many is a prediction. A state's shares are as the DFT code divides it among the atoms, and another division would give other shares.", "zero_of_the_shifts": "The blank only adds HfO₂ to HfO₂, which should shift nothing, yet its vacuum step lies 0.26 ± 0.05 V from that of the stack with no layer, for an unknown cause. So the zero of these shifts is unsure by about that much, and those from the blank were mostly more negative than the measured ones.", "threshold_shift_of_all_cells_V": {"mean": -0.344, "standard_error": 0.074, "cells": 125, "mean_from_the_stack_with_no_layer": -0.078}, "r2SCAN": {"vacuum_step_hafnia_less_silica_eV": -1.732, "slab_gap_eV": 2.449, "highest_filled_state_shares": {"O": 0.96, "Si": 0.0, "Hf": 0.03, "Mo": 0.0, "Ta": 0.01}, "lowest_empty_state_shares": {"O": 0.38, "Si": 0.01, "Hf": 0.02, "Mo": 0.57, "Ta": 0.02}, "threshold_shift_V": 0.207, "largest_force_left_eV_per_angstrom": 0.115, "dopants": {"Mo": {"effective_coordination_number": 4.01, "oxygen_bond_angstrom": 1.797, "share_of_its_oxygens_on_Si": 0.22, "share_of_its_oxygens_on_Hf": 0.5}, "Ta": {"effective_coordination_number": 5.72, "oxygen_bond_angstrom": 1.986, "share_of_its_oxygens_on_Si": 0.0, "share_of_its_oxygens_on_Hf": 0.96}}, "Si_O_Si_bridges": 45, "oxygens_on_one_Si": 6, "O_O_bonds": 0}, "structure_from_the_learned_potentials": {"cell_angstrom": [10.5, 10.5, 30.0], "elements": "O Si Si O O O Si O O O O Si O Si Si O Si Si O O O Si Si O O O O O O O O O Si O O O Si Si O O O Si O O O O Si O Si O Si O O O O Si O O Si Si O O Si Si O O Si O Si O O O Hf O O Hf O O Hf O O O Hf Hf Hf O O Hf O O Hf O O Hf O O O Hf O O O O O O Hf Hf O O O O O O O O O O O Hf Hf O O O O O O Hf Hf O O Hf O O Hf Hf Hf O O O O Hf O Hf Hf Hf Mo O O O O Mo O O Mo Ta O O O O Ta O O O Mo O O O O O Ta O O O Ta O", "tags": "110111100111101011111011101101111001010000000011000001100111110010010000122122112221122122111222111111122111211212221221112122122211222221111221111111111111111111111111111111", "positions_angstrom": [[1.523, 2.736, 9.592], [2.352, 8.408, 9.103], [0.545, 3.571, 8.668], [0.567, 1.295, 13.711], [10.41, 4.586, 9.793], [7.42, 10.488, 12.273], [6.367, 3.486, 14.134], [4.433, 6.752, 5.081], [5.133, 9.379, 5.577], [9.616, 9.013, 10.315], [4.846, 5.502, 9.294], [9.57, 5.671, 10.641], [9.774, 5.466, 16.464], [8.955, 9.348, 6.717], [3.99, 10.049, 14.618], [5.259, 4.156, 5.137], [0.24, 8.372, 11.294], [7.29, 0.885, 10.934], [0.434, 9.365, 12.575], [3.506, 1.262, 9.39], [8.563, 4.885, 11.659], [8.358, 6.497, 7.971], [1.392, 0.153, 12.897], [7.37, 2.381, 11.496], [4.079, 1.163, 21.272], [4.256, 7.725, 7.518], [8.772, 6.53, 9.515], [8.193, 3.292, 17.116], [6.817, 6.023, 7.895], [5.453, 3.789, 15.422], [10.368, 6.804, 11.519], [5.192, 10.121, 13.53], [4.665, 0.142, 9.168], [9.848, 2.943, 7.693], [9.446, 10.3, 7.931], [2.582, 10.187, 13.867], [4.066, 5.213, 5.515], [2.018, 1.28, 10.049], [5.896, 3.523, 7.547], [5.955, 1.586, 5.622], [10.474, 4.151, 5.404], [6.244, 3.152, 6.001], [1.408, 8.662, 7.754], [2.59, 8.597, 5.514], [10.284, 9.016, 5.792], [8.441, 7.936, 7.291], [7.235, 3.969, 11.451], [0.816, 0.364, 9.466], [6.064, 0.06, 6.235], [7.864, 3.404, 5.815], [1.165, 8.214, 6.221], [2.559, 4.74, 5.067], [1.379, 4.453, 7.57], [8.621, 0.845, 10.037], [2.067, 0.894, 11.608], [1.242, 4.994, 6.019], [0.971, 6.608, 6.05], [2.578, 6.785, 9.105], [6.645, 0.312, 13.646], [9.773, 10.38, 9.472], [5.894, 0.422, 10.214], [6.884, 4.192, 9.895], [9.262, 3.897, 6.479], [3.867, 6.323, 8.308], [3.716, 9.31, 9.322], [5.434, 0.229, 7.735], [4.122, 8.143, 5.92], [1.637, 8.543, 10.526], [6.134, 4.733, 8.608], [9.126, 5.378, 7.121], [7.634, 10.082, 6.078], [3.843, 5.244, 7.114], [4.416, 4.217, 17.104], [5.559, 7.666, 23.116], [5.558, 10.389, 22.923], [8.757, 7.592, 19.858], [9.058, 7.665, 23.115], [7.31, 5.179, 24.877], [5.31, 0.756, 17.453], [3.699, 7.828, 18.125], [9.061, 10.389, 22.923], [0.308, 2.738, 24.927], [9.059, 3.886, 24.504], [9.369, 1.608, 17.642], [5.679, 7.245, 17.84], [3.808, 5.18, 24.878], [9.057, 2.415, 23.115], [2.239, 0.395, 20.535], [3.808, 7.988, 24.93], [7.308, 2.738, 24.933], [8.984, 0.249, 20.809], [7.111, 3.846, 20.691], [7.075, 1.079, 21.357], [9.06, 9.135, 24.506], [0.309, 7.988, 24.929], [0.31, 10.43, 24.88], [5.362, 2.678, 18.243], [2.394, 4.304, 20.684], [5.286, 5.381, 18.71], [7.384, 0.787, 17.151], [0.365, 0.825, 21.353], [4.358, 6.169, 16.354], [8.762, 1.653, 19.449], [0.308, 5.18, 24.878], [2.059, 3.885, 24.504], [5.674, 5.454, 20.698], [10.051, 6.509, 21.155], [2.884, 3.015, 16.425], [7.308, 10.428, 24.88], [2.657, 4.155, 18.555], [2.07, 2.38, 20.076], [9.06, 5.139, 22.92], [4.398, 3.778, 20.802], [2.06, 10.388, 22.923], [5.559, 5.14, 22.921], [5.559, 2.415, 23.117], [7.633, 9.027, 20.939], [5.559, 3.886, 24.504], [7.308, 6.551, 23.404], [3.793, 6.237, 21.272], [8.98, 5.447, 19.127], [0.241, 4.028, 20.854], [2.059, 2.414, 23.115], [0.708, 4.009, 14.582], [3.809, 2.739, 24.93], [3.808, 1.299, 23.406], [5.686, 2.269, 20.315], [7.309, 7.987, 24.931], [2.058, 5.139, 22.921], [2.059, 9.135, 24.505], [0.194, 3.34, 18.111], [3.683, 9.128, 21.043], [0.308, 6.55, 23.403], [5.56, 9.136, 24.506], [0.307, 1.3, 23.405], [2.058, 7.666, 23.113], [3.809, 10.429, 24.881], [9.757, 9.318, 19.698], [6.936, 5.861, 16.762], [0.557, 5.378, 18.248], [2.266, 6.723, 14.346], [7.308, 1.3, 23.406], [3.808, 6.551, 23.403], [5.717, 9.618, 20.976], [1.558, 2.562, 14.756], [5.913, 9.149, 16.866], [10.374, 7.419, 18.325], [9.48, 9.969, 17.102], [3.938, 8.576, 15.291], [2.785, 7.196, 15.858], [7.463, 6.336, 21.219], [7.868, 4.178, 14.522], [7.757, 9.296, 16.473], [1.936, 2.254, 17.999], [1.602, 8.656, 16.576], [6.533, 1.887, 13.998], [2.968, 2.682, 13.812], [5.406, 7.656, 19.927], [3.219, 7.635, 19.905], [8.382, 7.91, 15.735], [4.312, 0.637, 15.754], [1.851, 6.159, 19.768], [8.205, 4.784, 16.212], [7.498, 10.09, 14.816], [0.811, 1.649, 16.398], [0.732, 0.64, 18.618], [1.766, 6.035, 16.848], [6.163, 4.219, 12.678], [0.565, 9.168, 18.027], [5.697, 0.264, 19.388], [7.579, 8.025, 18.245], [3.274, 0.878, 18.385], [9.066, 4.788, 20.891], [1.816, 9.012, 19.56]]}, "structure_after_r2SCAN": {"cell_angstrom": [10.5, 10.5, 30.0], "elements": "O Si Si O O O Si O O O O Si O Si Si O Si Si O O O Si Si O O O O O O O O O Si O O O Si Si O O O Si O O O O Si O Si O Si O O O O Si O O Si Si O O Si Si O O Si O Si O O O Hf O O Hf O O Hf O O O Hf Hf Hf O O Hf O O Hf O O Hf O O O Hf O O O O O O Hf Hf O O O O O O O O O O O Hf Hf O O O O O O Hf Hf O O Hf O O Hf Hf Hf O O O O Hf O Hf Hf Hf Mo O O O O Mo O O Mo Ta O O O O Ta O O O Mo O O O O O Ta O O O Ta O", "tags": "110111100111101011111011101101111001010000000011000001100111110010010000122122112221122122111222111111122111211212221221112122122211222221111221111111111111111111111111111111", "positions_angstrom": [[1.522, 2.723, 9.586], [2.361, 8.405, 9.093], [0.545, 3.571, 8.668], [0.645, 1.225, 13.771], [10.416, 4.578, 9.798], [7.457, 10.438, 12.277], [6.427, 3.385, 14.168], [4.433, 6.752, 5.081], [5.133, 9.379, 5.577], [9.646, 9.001, 10.312], [4.849, 5.51, 9.293], [9.57, 5.661, 10.637], [9.813, 5.299, 16.538], [8.955, 9.348, 6.717], [4.044, 9.926, 14.652], [5.259, 4.156, 5.137], [0.267, 8.354, 11.291], [7.304, 0.849, 10.946], [0.478, 9.33, 12.584], [3.523, 1.253, 9.406], [8.564, 4.862, 11.649], [8.358, 6.497, 7.971], [1.452, 0.104, 12.908], [7.367, 2.349, 11.496], [4.16, 0.979, 21.343], [4.256, 7.725, 7.518], [8.774, 6.523, 9.516], [8.259, 3.125, 17.172], [6.817, 6.023, 7.895], [5.535, 3.674, 15.478], [10.38, 6.788, 11.513], [5.272, 9.999, 13.596], [4.679, 0.131, 9.171], [9.848, 2.943, 7.693], [9.446, 10.3, 7.931], [2.664, 10.12, 13.852], [4.066, 5.213, 5.515], [2.027, 1.273, 10.051], [5.896, 3.523, 7.547], [5.955, 1.586, 5.622], [10.474, 4.151, 5.404], [6.244, 3.152, 6.001], [1.408, 8.662, 7.754], [2.59, 8.597, 5.514], [10.284, 9.016, 5.792], [8.441, 7.936, 7.291], [7.237, 3.939, 11.46], [0.829, 0.355, 9.466], [6.064, 0.06, 6.235], [7.864, 3.404, 5.815], [1.165, 8.214, 6.221], [2.559, 4.74, 5.067], [1.379, 4.453, 7.57], [8.641, 0.827, 10.056], [2.074, 0.881, 11.613], [1.242, 4.994, 6.019], [0.971, 6.608, 6.05], [2.575, 6.781, 9.097], [6.715, 0.213, 13.68], [9.789, 10.37, 9.471], [5.912, 0.378, 10.222], [6.854, 4.18, 9.913], [9.262, 3.897, 6.479], [3.867, 6.323, 8.308], [3.728, 9.302, 9.318], [5.434, 0.229, 7.735], [4.122, 8.143, 5.92], [1.661, 8.535, 10.524], [6.134, 4.733, 8.608], [9.126, 5.378, 7.121], [7.634, 10.082, 6.078], [3.843, 5.244, 7.114], [4.503, 4.07, 17.168], [5.622, 7.48, 23.2], [5.62, 10.204, 23.007], [8.805, 7.436, 19.933], [9.121, 7.48, 23.199], [7.373, 4.994, 24.961], [5.377, 0.582, 17.521], [3.778, 7.688, 18.195], [9.124, 10.203, 23.007], [0.37, 2.553, 25.011], [9.121, 3.701, 24.588], [9.431, 1.456, 17.715], [5.755, 7.102, 17.914], [3.87, 4.994, 24.962], [9.119, 2.229, 23.199], [2.303, 0.23, 20.599], [3.87, 7.802, 25.014], [7.371, 2.552, 25.017], [9.044, 0.074, 20.89], [7.166, 3.676, 20.762], [7.122, 0.906, 21.434], [9.122, 8.95, 24.59], [0.372, 7.802, 25.013], [0.372, 10.245, 24.964], [5.426, 2.512, 18.306], [2.449, 4.14, 20.753], [5.333, 5.232, 18.789], [7.432, 0.624, 17.212], [0.426, 0.638, 21.428], [4.416, 6.024, 16.42], [8.823, 1.467, 19.515], [0.37, 4.995, 24.962], [2.122, 3.7, 24.588], [5.725, 5.292, 20.778], [10.099, 6.352, 21.225], [2.97, 2.86, 16.519], [7.371, 10.243, 24.964], [2.699, 3.993, 18.634], [2.128, 2.216, 20.167], [9.123, 4.954, 23.004], [4.457, 3.611, 20.87], [2.122, 10.203, 23.007], [5.622, 4.954, 23.005], [5.622, 2.229, 23.201], [7.69, 8.865, 21.021], [5.622, 3.701, 24.588], [7.371, 6.365, 23.488], [3.86, 6.083, 21.36], [9.03, 5.274, 19.204], [0.301, 3.876, 20.933], [2.122, 2.228, 23.199], [0.85, 3.903, 14.691], [3.871, 2.553, 25.014], [3.871, 1.114, 23.49], [5.746, 2.104, 20.378], [7.372, 7.802, 25.015], [2.12, 4.954, 23.005], [2.121, 8.95, 24.589], [0.25, 3.181, 18.2], [3.743, 8.967, 21.118], [0.37, 6.364, 23.487], [5.622, 8.95, 24.59], [0.37, 1.114, 23.488], [2.121, 7.48, 23.197], [3.871, 10.244, 24.965], [9.822, 9.153, 19.784], [6.981, 5.695, 16.852], [0.61, 5.224, 18.313], [2.302, 6.565, 14.442], [7.37, 1.114, 23.49], [3.871, 6.365, 23.487], [5.769, 9.461, 21.054], [1.664, 2.44, 14.84], [5.982, 8.982, 16.882], [10.421, 7.254, 18.401], [9.542, 9.818, 17.144], [3.945, 8.449, 15.312], [2.848, 7.055, 15.934], [7.52, 6.161, 21.302], [7.937, 4.048, 14.569], [7.821, 9.158, 16.492], [2.005, 2.095, 18.077], [1.666, 8.504, 16.668], [6.601, 1.788, 14.034], [3.093, 2.548, 13.921], [5.471, 7.489, 20.011], [3.288, 7.478, 19.97], [8.437, 7.766, 15.769], [4.353, 0.478, 15.829], [1.93, 6.005, 19.832], [8.249, 4.622, 16.274], [7.588, 9.989, 14.846], [0.89, 1.514, 16.467], [0.787, 0.481, 18.689], [1.825, 5.9, 16.936], [6.206, 4.156, 12.735], [0.606, 9.008, 18.101], [5.763, 0.085, 19.446], [7.636, 7.888, 18.309], [3.329, 0.719, 18.484], [9.114, 4.621, 20.963], [1.878, 8.843, 19.624]]}, "run_times": ["melt and quench of 2 cells with the learned potential PET-MAD, 64 runs (174 atoms): 3,138 to 5,772 s each on 4 vCPUs (AMD EPYC, Intel Xeon).", "r²SCAN relaxation, 128 runs (174 atoms): 139 to 947 s each on 16 vCPUs (AMD EPYC, Intel Xeon).", "HSE06 single point, 4 runs (174 atoms): 534 to 1,585 s each on 16 vCPUs (AMD EPYC, Intel Xeon)."]}